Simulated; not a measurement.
{"formula": "CoFeTa4O12", "space_group": "Cmmm", "property": "electric field gradients and quadrupole couplings", "method": {"name": "r²SCAN+U (U = 2.3 eV on Co and 2.5 eV on Fe)", "program": "dft", "known_error": "In our tests on 74 crystals, none a known magnet or with a U, 83 quadrupole couplings lay typically 10% from the measured ones, but small ones can be far off, and in four salts with nearly degenerate d orbitals Fe's Mössbauer splittings were mostly 1.6 to 3 times too large."}, "notes": ["The gradients are for atoms at rest. Vzz is the tensor's principal value of largest size. A coupling is the size of eQVzz/h, for the isotope's tabulated quadrupole moment Q (Stone, IAEA, INDC(NDS)-0833, 2021). A site's number counts its element's sites in the structure's order.", "Spin–orbit coupling is left out, which can move the gradients at and beside Ta. In our tests it moved some heavy elements' by next to nothing, and Bi's in Bi₂Se₃ by over half.", "The gradients are those of the magnetic state, whose order, uneven filling of the orbitals or slight distortion can give a site a gradient or an asymmetry that the structure's symmetry forbids. Where it makes a site's atoms differ, the largest is given. An NQR line leaves out the hyperfine field of that order, which would split it.", "The remaining notes are on the crystal's structure and ground state.", "In our tests on oxides, the gap in r²SCAN with a U missed measured ones by 0.5 eV on average, and was about as often too wide as too narrow.", "r²SCAN+U can choose the wrong magnetic order, or give one to a crystal that really has none."], "caution": "Some of these results are doubtful; see the notes after them.", "values": {"sites": {"Co": {"Vzz_1e21_V_per_m2": -9.16, "asymmetry": 0.18, "Vzz_axis": "along c", "isotope": "59Co", "quadrupole_coupling_size_MHz": 93.1, "highest_NQR_line_MHz": 19.9}, "Fe": {"Vzz_1e21_V_per_m2": 17.2, "asymmetry": 0.28}, "Ta1": {"Vzz_1e21_V_per_m2": 10.1, "asymmetry": 0.06, "isotope": "181Ta", "quadrupole_coupling_size_MHz": 774, "highest_NQR_line_MHz": 166}, "Ta2": {"Vzz_1e21_V_per_m2": 5.16, "asymmetry": 0.88, "isotope": "181Ta", "quadrupole_coupling_size_MHz": 396, "highest_NQR_line_MHz": 77.7}, "O1": {"Vzz_1e21_V_per_m2": 2.51, "asymmetry": 0.75, "isotope": "17O", "quadrupole_coupling_size_MHz": 1.55, "highest_NQR_line_MHz": 0.428}, "O2": {"Vzz_1e21_V_per_m2": 2.78, "asymmetry": 0.27, "isotope": "17O", "quadrupole_coupling_size_MHz": 1.72, "highest_NQR_line_MHz": 0.509}, "O3": {"Vzz_1e21_V_per_m2": -2.81, "asymmetry": 0.74, "isotope": "17O", "quadrupole_coupling_size_MHz": 1.74, "highest_NQR_line_MHz": 0.479}, "O4": {"Vzz_1e21_V_per_m2": -3.49, "asymmetry": 0.73, "isotope": "17O", "quadrupole_coupling_size_MHz": 2.16, "highest_NQR_line_MHz": 0.597}}}, "structure": {"cell": {"a": 6.718, "b": 6.745, "c": 9.182}, "sites": [["Co", "2a", 0, 0, 0], ["Fe", "2c", 0.5, 0, 0.5], ["Ta", "4k", 0, 0, 0.3302], ["Ta", "4l", 0, 0.5, 0.1685], ["O", "4h", 0.1889, 0, 0.5], ["O", "4i", 0, 0.3119, 0], ["O", "8n", 0, 0.2932, 0.32], ["O", "8o", 0.2046, 0, 0.1769]], "relaxed_in": "r²SCAN+U (U = 2.3 eV on Co and 2.5 eV on Fe)", "starting_structure": "a calculated one from the Materials Project"}, "ground_state": {"method": "r²SCAN+U", "program": "dft", "energy_above_hull_meV_per_atom": 0, "magnetic_order": "antiferromagnetic"}, "notes_on_the_results": {"notes": ["By Löwdin's projections, Co's d orbitals hold 7.20 electrons, and dxy + dx²−y² − (dxz + dyz)/2 − dz² is −0.34, with z along the axis of Vzz. These counts move charge from anions to cations, so they compare only between sites with like neighbours, and to about 0.03 electron. A positive imbalance makes Vzz more positive, but uneven p orbitals, which aren't counted, often outweigh it.", "Where the asymmetry is near 1, Vzz's sign and axis say little.", "The remaining notes are on the crystal's structure and ground state.", "The electrons with a U may settle in several states, and this is the lowest that a search found in this cell."]}, "run_times": {"this_property": ["r²SCAN+U single point with electric field gradients (36 atoms, 96 k-points, spin-polarised): 63 s on 16 vCPUs (AMD EPYC).", "r²SCAN+U single point (36 atoms, 96 k-points, spin-polarised): 67 s on 16 vCPUs (AMD EPYC).", "Together these used 35 vCPU-minutes."]}}